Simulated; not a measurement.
{"material": "ScSi on diamond(110)", "family": "contacts to diamond", "design": {"semiconductor": "diamond", "face": "(110)", "contact": "ScSi", "termination": null}, "name": "ScSi on diamond(110)", "semiconductor": "diamond", "semiconductor_face": "(110)", "contact": "ScSi", "contact_structure": "CrB type", "contact_space_group": "Cmcm", "spin": "none, so any magnetic order is left out", "terminating_element": null, "segregated_element": null, "method": "Periodic cells of alternating semiconductor and contact, each with two interfaces and its own orientation of the contact, which takes the strain. The learned potential PET-MAD chose each cell's endings and arrangement. Our DFT code then relaxed all but the semiconductor's middle in r²SCAN (PAW, 480 eV). A barrier joins r²SCAN's Fermi level to the bulk's HSE06 band edges through the electrostatic potential in that middle, with spin–orbit coupling in the valence edge. It and the interface energy are means of the cell's two interfaces. The interface energy is against the bulk semiconductor and the strained contact, whose strain energy is the learned potential's, at the chemical potentials given, which are in the middle of any range that is left free, and against the pure element for any added atoms. That with no reservoir has each cell at the potentials that favour it least, of those that the two crystals allow. A relaxation has settled once its forces are under 0.12 eV/Å and the next step promises under 0.03 eV, or once they are under 0.35 eV/Å and two steps have gained under 0.03 eV.", "check_against_measurements": {"summary": "This method failed its comparison with measurements on such contacts. Against published hole barriers of 38 contacts on bare or terminated diamond, it was 0.62 eV off (root mean square), and 0.31 eV too high on average. The difference between two contacts or terminations was 0.66 eV off, which ties with the 0.67 eV of predicting none. Compounds and interface energies are unchecked. That comparison came before terminated faces were made to keep their order, and a rerun of most of those cases was no better. The calculated gap is 5.30 eV, against a measured 5.47 (as quoted by Baumann and Nemanich, Journal of Applied Physics 83, 2072, 1998). So these values are this method's, and aren't known to be a real contact's.", "properties": {}}, "notes": ["every interface is clean and at 0 K; the search lets the outer 3 to 4 Å of each crystal mix, which for a reactive metal can take up most or all of the contact, as that may be only 11 Å thick", "the search is short and can miss the lowest arrangement, and the barriers have no image lowering or band bending", "the k-mesh is shifted to leave out the zone's centre, so states at a band's very edge aren't sampled; a negative barrier means that the Fermi level lies in the band, and its size is rough", "VASP supplied the band edges' small steps from the k-mesh to the true extrema, and the spin–orbit shift"], "electron_barrier_eV": 4.26, "hole_barrier_eV": 1.04, "hse06_band_gap_eV": 5.3, "interface_energy_J_per_m2": 3.36, "interface_energy_with_no_reservoir_J_per_m2": 3.84, "values_are": "means over the cells", "cells_without_a_result": 0, "barrier_standard_error_eV": 0.08, "barrier_standard_error_is": "from the 0.14 eV by which such a contact's cells usually scatter", "chemical_potentials_against_the_elements_eV": {"C": 0.0, "Sc": -0.89, "Si": -0.89}, "cells": [{"contact_face": "(110)", "contact_strains_percent": [-2.8, -5.6], "area_angstrom2": 35.9, "formula": "C96Sc16Si12", "electron_barrier_eV": 4.22, "hole_barrier_eV": 1.07, "interface_energy_J_per_m2": 3.15, "k_mesh": [6, 6, 1], "largest_force_eV_per_angstrom": 0.276, "relaxation_settled": true, "thickest_mixed_layer_angstrom": 0.0, "contact_atoms": 28, "contact_atoms_over_3.6_angstrom_from_the_semiconductors": 16, "structure_from_the_learned_potential": {"lattice_angstrom": [[5.035, 3.561, 0.0], [-5.035, 3.561, 0.0], [-1.04, -0.17, 28.952]], "species": ["Si", "Si", "Si", "Si", "Sc", "Sc", "Sc", "Sc", "C", "C", "C", "C", "C", "C", "C", "C", "C", "C", "C", "C", "C", "C", "C", "C", "C", "C", "C", "C", "C", "C", "C", "C", "C", "C", "C", "C", "C", "C", "C", "C", "C", "C", "C", "C", "C", "C", "C", "C", "C", "C", "C", "C", "C", "C", "C", "C", "C", "C", "C", "C", "C", "C", "C", "C", "C", "C", "C", "C", "C", "C", "C", "C", "C", "C", "C", "C", "C", "C", "C", "C", "C", "C", "C", "C", "C", "C", "C", "C", "C", "C", "C", "C", "C", "C", "C", "C", "C", "C", "C", "C", "C", "C", "C", "C", "Sc", "Sc", "Sc", "Sc", "Si", "Si", "Si", "Si", "Sc", "Sc", "Sc", "Sc", "Si", "Si", "Si", "Si", "Sc", "Sc", "Sc", "Sc"], "cartesian_positions_angstrom": [[-3.664, 4.077, -10.899], [1.372, 4.077, -10.899], [-0.12, 2.318, -10.453], [-0.12, 5.878, -10.453], [2.516, 2.17, -9.021], [-2.52, 2.17, -9.019], [-0.005, 0.633, -8.373], [-0.005, 4.191, -8.374], [1.277, 1.83, -6.928], [1.275, 5.388, -6.929], [-1.279, 5.386, -6.931], [-1.284, 1.823, -6.926], [2.521, 2.666, -6.883], [-0.003, 6.173, -6.878], [-2.52, 2.667, -6.88], [-0.005, 2.611, -6.874], [-0.002, 0.012, -5.675], [2.515, 3.568, -5.675], [-1.272, 4.439, -5.67], [-3.767, 4.438, -5.667], [0.0, 3.573, -5.667], [1.273, 4.438, -5.668], [-2.52, 3.575, -5.675], [3.761, 4.435, -5.662], [-1.26, 5.339, -4.41], [-1.258, 1.781, -4.41], [1.257, 1.782, -4.412], [1.266, 5.345, -4.413], [2.517, 2.671, -4.403], [0.0, 6.23, -4.404], [-2.512, 2.677, -4.404], [-0.001, 2.67, -4.395], [-2.518, 3.561, -3.147], [1.259, 4.451, -3.147], [0.0, 0.0, -3.147], [-1.259, 4.451, -3.147], [0.0, 3.561, -3.147], [-1.259, 0.89, -3.147], [2.518, 3.561, -3.147], [1.259, 0.89, -3.147], [-1.259, 5.341, -1.888], [-2.518, 2.67, -1.888], [1.259, 1.78, -1.888], [0.0, 6.231, -1.888], [1.259, 5.341, -1.888], [0.0, 2.67, -1.888], [-1.259, 1.78, -1.888], [2.518, 2.67, -1.888], [0.0, 0.0, -0.629], [-1.259, 4.451, -0.629], [2.518, 3.561, -0.629], [1.259, 0.89, -0.629], [-2.518, 3.561, -0.629], [1.259, 4.451, -0.629], [0.0, 3.561, -0.629], [-1.259, 0.89, -0.629], [1.259, 1.78, 0.629], [0.0, 6.231, 0.629], [-1.259, 1.78, 0.629], [2.518, 2.67, 0.629], [-1.259, 5.341, 0.629], [-2.518, 2.67, 0.629], [1.259, 5.341, 0.629], [0.0, 2.67, 0.629], [2.518, 3.561, 1.888], [1.259, 0.89, 1.888], [0.0, 3.561, 1.888], [-1.259, 0.89, 1.888], [0.0, 0.0, 1.888], [-1.259, 4.451, 1.888], [-2.518, 3.561, 1.888], [1.259, 4.451, 1.888], [-1.259, 1.78, 3.147], [2.518, 2.67, 3.147], [1.259, 5.341, 3.147], [0.0, 2.67, 3.147], [1.259, 1.78, 3.147], [0.0, 6.231, 3.147], [-1.259, 5.341, 3.147], [-2.518, 2.67, 3.147], [2.519, 3.556, 4.407], [0.001, -0.008, 4.402], [-2.512, 3.563, 4.404], [-3.779, 4.448, 4.412], [3.78, 4.45, 4.413], [-0.008, 3.552, 4.402], [-1.253, 4.46, 4.416], [1.252, 4.44, 4.405], [1.242, 1.79, 5.671], [-1.247, 1.79, 5.672], [-1.252, 5.355, 5.675], [1.244, 5.35, 5.662], [2.511, 2.655, 5.679], [-2.518, 2.655, 5.674], [-0.003, 6.217, 5.675], [-0.002, 2.659, 5.675], [2.511, 3.618, 6.876], [-2.525, 3.615, 6.876], [-0.005, 3.572, 6.877], [-5.04, 3.564, 6.88], [-1.25, 4.4, 6.93], [-3.8, 4.402, 6.934], [3.79, 4.4, 6.931], [1.236, 4.407, 6.932], [2.513, 2.037, 8.378], [-2.521, 2.037, 8.378], [-0.004, 4.053, 9.022], [-0.003, 0.491, 9.024], [-2.404, 3.906, 10.453], [2.631, 3.906, 10.453], [1.14, 2.145, 10.902], [1.14, 5.705, 10.902], [-1.23, 2.133, 12.097], [-1.23, 5.694, 12.097], [-3.69, 3.915, 13.055], [1.346, 3.915, 13.055], [3.98, 3.917, 14.197], [-1.055, 3.917, 14.197], [2.528, 2.137, 14.756], [-2.508, 2.137, 14.756], [0.127, 2.136, 15.9], [0.127, 5.697, 15.9], [-2.333, 3.918, 16.854], [2.702, 3.918, 16.854]]}, "structure_relaxed_in_r2scan": {"lattice_angstrom": [[5.035, 3.561, 0.0], [-5.035, 3.561, 0.0], [-1.026, -0.411, 28.931]], "species": ["Si", "Si", "Si", "Si", "Sc", "Sc", "Sc", "Sc", "C", "C", "C", "C", "C", "C", "C", "C", "C", "C", "C", "C", "C", "C", "C", "C", "C", "C", "C", "C", "C", "C", "C", "C", "C", "C", "C", "C", "C", "C", "C", "C", "C", "C", "C", "C", "C", "C", "C", "C", "C", "C", "C", "C", "C", "C", "C", "C", "C", "C", "C", "C", "C", "C", "C", "C", "C", "C", "C", "C", "C", "C", "C", "C", "C", "C", "C", "C", "C", "C", "C", "C", "C", "C", "C", "C", "C", "C", "C", "C", "C", "C", "C", "C", "C", "C", "C", "C", "C", "C", "C", "C", "C", "C", "C", "C", "Sc", "Sc", "Sc", "Sc", "Si", "Si", "Si", "Si", "Sc", "Sc", "Sc", "Sc", "Si", "Si", "Si", "Si", "Sc", "Sc", "Sc", "Sc"], "cartesian_positions_angstrom": [[-3.639, 4.208, -10.915], [1.397, 4.208, -10.915], [-0.074, 2.442, -10.44], [-0.074, 6.002, -10.44], [2.504, 2.372, -9.04], [-2.532, 2.372, -9.039], [0.024, 0.738, -8.354], [0.024, 4.297, -8.353], [1.286, 1.837, -6.888], [1.283, 5.4, -6.888], [-1.279, 5.401, -6.895], [-1.279, 1.842, -6.895], [2.521, 2.66, -6.866], [0.003, 6.182, -6.899], [-2.516, 2.659, -6.864], [0.006, 2.622, -6.896], [-0.002, 0.012, -5.669], [2.524, 3.585, -5.675], [-1.269, 4.44, -5.678], [-3.771, 4.441, -5.671], [0.001, 3.577, -5.668], [1.271, 4.44, -5.676], [-2.52, 3.582, -5.672], [3.773, 4.447, -5.675], [-1.262, 5.343, -4.409], [-1.262, 1.788, -4.405], [1.262, 1.785, -4.405], [1.26, 5.342, -4.408], [2.519, 2.672, -4.409], [-0.001, 6.225, -4.408], [-2.521, 2.67, -4.405], [0.0, 2.667, -4.408], [-2.518, 3.561, -3.147], [1.259, 4.451, -3.147], [0.0, 0.0, -3.147], [-1.259, 4.451, -3.147], [0.0, 3.561, -3.147], [-1.259, 0.89, -3.147], [2.518, 3.561, -3.147], [1.259, 0.89, -3.147], [-1.259, 5.341, -1.888], [-2.518, 2.67, -1.888], [1.259, 1.78, -1.888], [0.0, 6.231, -1.888], [1.259, 5.341, -1.888], [0.0, 2.67, -1.888], [-1.259, 1.78, -1.888], [2.518, 2.67, -1.888], [0.0, 0.0, -0.629], [-1.259, 4.451, -0.629], [2.518, 3.561, -0.629], [1.259, 0.89, -0.629], [-2.518, 3.561, -0.629], [1.259, 4.451, -0.629], [0.0, 3.561, -0.629], [-1.259, 0.89, -0.629], [1.259, 1.78, 0.629], [0.0, 6.231, 0.629], [-1.259, 1.78, 0.629], [2.518, 2.67, 0.629], [-1.259, 5.341, 0.629], [-2.518, 2.67, 0.629], [1.259, 5.341, 0.629], [0.0, 2.67, 0.629], [2.518, 3.561, 1.888], [1.259, 0.89, 1.888], [0.0, 3.561, 1.888], [-1.259, 0.89, 1.888], [0.0, 0.0, 1.888], [-1.259, 4.451, 1.888], [-2.518, 3.561, 1.888], [1.259, 4.451, 1.888], [-1.259, 1.78, 3.147], [2.518, 2.67, 3.147], [1.259, 5.341, 3.147], [0.0, 2.67, 3.147], [1.259, 1.78, 3.147], [0.0, 6.231, 3.147], [-1.259, 5.341, 3.147], [-2.518, 2.67, 3.147], [2.518, 3.569, 4.406], [-0.002, 0.006, 4.402], [-2.523, 3.566, 4.407], [-3.781, 4.453, 4.41], [3.778, 4.452, 4.412], [-0.003, 3.573, 4.4], [-1.265, 4.451, 4.411], [1.259, 4.452, 4.41], [1.25, 1.802, 5.672], [-1.248, 1.801, 5.676], [-1.248, 5.362, 5.674], [1.25, 5.361, 5.672], [2.519, 2.665, 5.669], [-2.517, 2.664, 5.671], [0.001, 6.222, 5.673], [0.0, 2.663, 5.67], [2.514, 3.62, 6.896], [-2.523, 3.62, 6.897], [-0.004, 3.585, 6.863], [-5.039, 3.586, 6.864], [-1.24, 4.402, 6.893], [-3.801, 4.404, 6.887], [3.796, 4.403, 6.895], [1.234, 4.402, 6.887], [2.493, 1.948, 8.351], [-2.54, 1.947, 8.352], [0.015, 3.879, 9.04], [0.015, 0.318, 9.04], [-2.442, 3.806, 10.438], [2.593, 3.806, 10.438], [1.122, 2.04, 10.914], [1.123, 5.6, 10.914], [-1.267, 2.025, 12.082], [-1.267, 5.586, 12.082], [-3.658, 3.808, 13.051], [1.377, 3.808, 13.051], [3.986, 3.809, 14.18], [-1.049, 3.809, 14.18], [2.543, 2.029, 14.75], [-2.492, 2.029, 14.75], [0.117, 2.029, 15.878], [0.117, 5.589, 15.878], [-2.275, 3.812, 16.846], [2.76, 3.812, 16.846]]}}, {"contact_face": "(130)", "contact_strains_percent": [-2.7, -2.8], "area_angstrom2": 53.8, "formula": "C144Sc20Si20", "electron_barrier_eV": 4.3, "hole_barrier_eV": 0.99, "interface_energy_J_per_m2": 3.58, "k_mesh": [4, 4, 1], "largest_force_eV_per_angstrom": 0.242, "relaxation_settled": true, "thickest_mixed_layer_angstrom": 0.0, "contact_atoms": 40, "contact_atoms_over_3.6_angstrom_from_the_semiconductors": 24, "structure_from_the_learned_potential": {"lattice_angstrom": [[0.0, 7.121, 0.0], [-7.553, 0.0, 0.0], [-3.194, 0.001, 28.298]], "species": ["Sc", "Sc", "Si", "Si", "Si", "Si", "Sc", "Sc", "Sc", "Sc", "Si", "Si", "C", "C", "C", "C", "C", "C", "C", "C", "C", "C", "C", "C", "C", "C", "C", "C", "C", "C", "C", "C", "C", "C", "C", "C", "C", "C", "C", "C", "C", "C", "C", "C", "C", "C", "C", "C", "C", "C", "C", "C", "C", "C", "C", "C", "C", "C", "C", "C", "C", "C", "C", "C", "C", "C", "C", "C", "C", "C", "C", "C", "C", "C", "C", "C", "C", "C", "C", "C", "C", "C", "C", "C", "C", "C", "C", "C", "C", "C", "C", "C", "C", "C", "C", "C", "C", "C", "C", "C", "C", "C", "C", "C", "C", "C", "C", "C", "C", "C", "C", "C", "C", "C", "C", "C", "C", "C", "C", "C", "C", "C", "C", "C", "C", "C", "C", "C", "C", "C", "C", "C", "C", "C", "C", "C", "C", "C", "C", "C", "C", "C", "C", "C", "C", "C", "C", "C", "C", "C", "C", "C", "C", "C", "C", "C", "Si", "Si", "Sc", "Sc", "Sc", "Sc", "Si", "Si", "Si", "Si", "Sc", "Sc", "Sc", "Sc", "Si", "Si", "Si", "Si", "Sc", "Sc", "Sc", "Sc", "Si", "Si", "Si", "Si", "Sc", "Sc"], "cartesian_positions_angstrom": [[-0.629, 3.91, -11.327], [-0.629, 0.349, -11.327], [-5.352, 0.396, -10.899], [-5.352, 3.956, -10.899], [-1.821, 2.084, -9.77], [-1.821, 5.644, -9.77], [-6.487, 5.849, -9.023], [-6.486, 2.288, -9.02], [-3.729, 0.13, -8.654], [-3.73, 3.691, -8.652], [-1.065, 3.885, -8.232], [-1.065, 0.323, -8.232], [-3.76, 5.394, -7.008], [-3.758, 1.83, -7.01], [-5.054, 6.213, -6.998], [-5.051, 2.652, -6.994], [-6.306, 5.375, -6.912], [-6.304, 1.814, -6.907], [-0.03, 6.201, -6.895], [-2.478, 6.202, -6.891], [-0.035, 2.634, -6.896], [-2.476, 2.64, -6.891], [-1.246, 5.3, -6.846], [-1.25, 1.732, -6.841], [-5.033, 0.021, -5.719], [-5.047, 3.578, -5.711], [-3.783, 4.451, -5.707], [-3.768, 0.893, -5.706], [-6.294, 0.885, -5.693], [-6.308, 4.448, -5.699], [-0.009, 3.559, -5.658], [-7.543, -0.004, -5.651], [-2.504, 7.121, -5.654], [-2.512, 3.557, -5.654], [-1.258, 4.438, -5.615], [-1.244, 0.87, -5.612], [-5.034, 6.24, -4.436], [-5.032, 2.676, -4.426], [-3.783, 1.779, -4.421], [-3.782, 5.344, -4.424], [-6.286, 1.782, -4.417], [-6.288, 5.338, -4.416], [-7.541, 2.673, -4.407], [-7.543, 6.229, -4.4], [-2.524, 6.224, -4.4], [-2.524, 2.666, -4.397], [-1.253, 1.784, -4.39], [-1.254, 5.341, -4.386], [0.0, 0.0, -3.147], [-1.259, 4.451, -3.147], [0.0, 3.561, -3.147], [-1.259, 0.89, -3.147], [-5.036, 0.0, -3.147], [-6.294, 4.451, -3.147], [-5.036, 3.561, -3.147], [-6.294, 0.89, -3.147], [-2.518, 0.0, -3.147], [-3.777, 4.451, -3.147], [-2.518, 3.561, -3.147], [-3.777, 0.89, -3.147], [-6.294, 1.78, -1.888], [0.0, 6.231, -1.888], [-6.294, 5.341, -1.888], [0.0, 2.67, -1.888], [-3.777, 1.78, -1.888], [-5.036, 6.231, -1.888], [-3.777, 5.341, -1.888], [-5.036, 2.67, -1.888], [-1.259, 1.78, -1.888], [-2.518, 6.231, -1.888], [-1.259, 5.341, -1.888], [-2.518, 2.67, -1.888], [-5.036, 3.561, -0.629], [-6.294, 0.89, -0.629], [-5.036, 0.0, -0.629], [-6.294, 4.451, -0.629], [-2.518, 3.561, -0.629], [-3.777, 0.89, -0.629], [-2.518, 0.0, -0.629], [-3.777, 4.451, -0.629], [0.0, 3.561, -0.629], [-1.259, 0.89, -0.629], [0.0, 0.0, -0.629], [-1.259, 4.451, -0.629], [-3.777, 5.341, 0.629], [-5.036, 2.67, 0.629], [-3.777, 1.78, 0.629], [-5.036, 6.231, 0.629], [-1.259, 5.341, 0.629], [-2.518, 2.67, 0.629], [-1.259, 1.78, 0.629], [-2.518, 6.231, 0.629], [-6.294, 5.341, 0.629], [-7.553, 2.67, 0.629], [-6.294, 1.78, 0.629], [-7.553, 6.231, 0.629], [-2.518, 0.0, 1.888], [-3.777, 4.451, 1.888], [-2.518, 3.561, 1.888], [-3.777, 0.89, 1.888], [0.0, 0.0, 1.888], [-1.259, 4.451, 1.888], [0.0, 3.561, 1.888], [-1.259, 0.89, 1.888], [-5.036, 0.0, 1.888], [-6.294, 4.451, 1.888], [-5.036, 3.561, 1.888], [-6.294, 0.89, 1.888], [-1.259, 1.78, 3.147], [-2.518, 6.231, 3.147], [-1.259, 5.341, 3.147], [-2.518, 2.67, 3.147], [-6.294, 1.78, 3.147], [-7.553, 6.231, 3.147], [-6.294, 5.341, 3.147], [-7.553, 2.67, 3.147], [-3.777, 1.78, 3.147], [-5.036, 6.231, 3.147], [-3.777, 5.341, 3.147], [-5.036, 2.67, 3.147], [-7.549, 3.566, 4.383], [-7.555, 0.002, 4.384], [-6.29, 0.885, 4.395], [-6.283, 4.448, 4.396], [-1.261, 4.451, 4.402], [-1.266, 0.888, 4.4], [-2.516, 3.565, 4.411], [-2.522, 0.003, 4.411], [-5.034, 0.003, 4.42], [-5.036, 3.562, 4.421], [-3.777, 0.897, 4.434], [-3.78, 4.453, 4.433], [-7.553, 2.66, 5.608], [-7.553, 6.21, 5.604], [-1.263, 5.35, 5.651], [-6.3, 1.783, 5.642], [-6.294, 5.339, 5.647], [-1.263, 1.792, 5.641], [-2.516, 6.241, 5.699], [-2.518, 2.681, 5.703], [-5.036, 6.241, 5.709], [-5.04, 2.679, 5.707], [-3.776, 1.804, 5.719], [-3.774, 5.365, 5.713], [-0.013, 7.079, 6.83], [-0.013, 3.517, 6.84], [-6.339, 0.877, 6.885], [-6.342, 4.436, 6.893], [-1.223, 4.431, 6.899], [-1.223, 0.875, 6.893], [-2.507, 3.612, 6.916], [-2.507, 0.055, 6.911], [-3.761, 4.442, 6.997], [-3.766, 0.879, 7.0], [-5.058, 3.63, 7.005], [-5.06, 0.065, 7.009], [-0.176, 5.668, 8.227], [-0.175, 2.106, 8.228], [-5.072, 5.482, 8.663], [-5.073, 1.922, 8.662], [-2.31, 4.074, 9.03], [-2.31, 0.514, 9.027], [-6.985, 3.862, 9.776], [-6.984, 0.301, 9.777], [-3.446, 5.742, 10.901], [-3.446, 2.181, 10.9], [-0.616, 5.692, 11.341], [-0.616, 2.131, 11.341], [-5.322, 0.368, 11.8], [-5.322, 3.929, 11.8], [-2.489, 0.383, 12.178], [-2.489, 3.943, 12.178], [-6.485, 5.712, 13.535], [-6.485, 2.151, 13.535], [-3.604, 5.715, 13.938], [-3.604, 2.154, 13.938], [-0.834, 0.373, 14.366], [-0.834, 3.934, 14.366], [-5.505, 0.37, 14.771], [-5.505, 3.93, 14.771], [-1.953, 5.722, 16.126], [-1.953, 2.161, 16.126], [-6.67, 5.708, 16.502], [-6.67, 2.147, 16.502]]}, "structure_relaxed_in_r2scan": {"lattice_angstrom": [[0.0, 7.121, 0.0], [-7.553, 0.0, 0.0], [-3.31, -0.01, 28.333]], "species": ["Sc", "Sc", "Si", "Si", "Si", "Si", "Sc", "Sc", "Sc", "Sc", "Si", "Si", "C", "C", "C", "C", "C", "C", "C", "C", "C", "C", "C", "C", "C", "C", "C", "C", "C", "C", "C", "C", "C", "C", "C", "C", "C", "C", "C", "C", "C", "C", "C", "C", "C", "C", "C", "C", "C", "C", "C", "C", "C", "C", "C", "C", "C", "C", "C", "C", "C", "C", "C", "C", "C", "C", "C", "C", "C", "C", "C", "C", "C", "C", "C", "C", "C", "C", "C", "C", "C", "C", "C", "C", "C", "C", "C", "C", "C", "C", "C", "C", "C", "C", "C", "C", "C", "C", "C", "C", "C", "C", "C", "C", "C", "C", "C", "C", "C", "C", "C", "C", "C", "C", "C", "C", "C", "C", "C", "C", "C", "C", "C", "C", "C", "C", "C", "C", "C", "C", "C", "C", "C", "C", "C", "C", "C", "C", "C", "C", "C", "C", "C", "C", "C", "C", "C", "C", "C", "C", "C", "C", "C", "C", "C", "C", "Si", "Si", "Sc", "Sc", "Sc", "Sc", "Si", "Si", "Si", "Si", "Sc", "Sc", "Sc", "Sc", "Si", "Si", "Si", "Si", "Sc", "Sc", "Sc", "Sc", "Si", "Si", "Si", "Si", "Sc", "Sc"], "cartesian_positions_angstrom": [[-0.589, 3.919, -11.293], [-0.589, 0.358, -11.293], [-5.324, 0.403, -10.88], [-5.324, 3.963, -10.88], [-1.814, 2.087, -9.771], [-1.815, 5.648, -9.771], [-6.502, 5.837, -9.026], [-6.502, 2.276, -9.027], [-3.699, 0.101, -8.57], [-3.699, 3.662, -8.57], [-1.007, 3.902, -8.228], [-1.007, 0.342, -8.228], [-3.77, 5.4, -6.99], [-3.77, 1.839, -6.989], [-5.054, 6.207, -6.951], [-5.054, 2.647, -6.95], [-6.311, 5.395, -6.907], [-6.31, 1.834, -6.908], [-0.036, 6.211, -6.878], [-2.476, 6.189, -6.865], [-0.036, 2.65, -6.879], [-2.476, 2.628, -6.866], [-1.247, 5.301, -6.836], [-1.248, 1.74, -6.836], [-5.041, 0.025, -5.719], [-5.042, 3.588, -5.719], [-3.774, 4.454, -5.7], [-3.774, 0.893, -5.699], [-6.301, 0.892, -5.701], [-6.302, 4.454, -5.699], [-0.002, 3.572, -5.643], [-7.557, 0.013, -5.643], [-2.512, 7.125, -5.651], [-2.51, 3.566, -5.653], [-1.259, 4.439, -5.61], [-1.262, 0.879, -5.61], [-5.037, 6.239, -4.427], [-5.036, 2.679, -4.428], [-3.779, 1.788, -4.422], [-3.78, 5.347, -4.421], [-6.29, 1.784, -4.413], [-6.291, 5.346, -4.412], [-7.547, 2.666, -4.399], [-7.548, 6.227, -4.4], [-2.525, 6.23, -4.396], [-2.525, 2.671, -4.398], [-1.26, 1.785, -4.382], [-1.26, 5.345, -4.383], [0.0, 0.0, -3.147], [-1.259, 4.451, -3.147], [0.0, 3.561, -3.147], [-1.259, 0.89, -3.147], [-5.036, 0.0, -3.147], [-6.294, 4.451, -3.147], [-5.036, 3.561, -3.147], [-6.294, 0.89, -3.147], [-2.518, 0.0, -3.147], [-3.777, 4.451, -3.147], [-2.518, 3.561, -3.147], [-3.777, 0.89, -3.147], [-6.294, 1.78, -1.888], [0.0, 6.231, -1.888], [-6.294, 5.341, -1.888], [0.0, 2.67, -1.888], [-3.777, 1.78, -1.888], [-5.036, 6.231, -1.888], [-3.777, 5.341, -1.888], [-5.036, 2.67, -1.888], [-1.259, 1.78, -1.888], [-2.518, 6.231, -1.888], [-1.259, 5.341, -1.888], [-2.518, 2.67, -1.888], [-5.036, 3.561, -0.629], [-6.294, 0.89, -0.629], [-5.036, 0.0, -0.629], [-6.294, 4.451, -0.629], [-2.518, 3.561, -0.629], [-3.777, 0.89, -0.629], [-2.518, 0.0, -0.629], [-3.777, 4.451, -0.629], [0.0, 3.561, -0.629], [-1.259, 0.89, -0.629], [0.0, 0.0, -0.629], [-1.259, 4.451, -0.629], [-3.777, 5.341, 0.629], [-5.036, 2.67, 0.629], [-3.777, 1.78, 0.629], [-5.036, 6.231, 0.629], [-1.259, 5.341, 0.629], [-2.518, 2.67, 0.629], [-1.259, 1.78, 0.629], [-2.518, 6.231, 0.629], [-6.294, 5.341, 0.629], [-7.553, 2.67, 0.629], [-6.294, 1.78, 0.629], [-7.553, 6.231, 0.629], [-2.518, 0.0, 1.888], [-3.777, 4.451, 1.888], [-2.518, 3.561, 1.888], [-3.777, 0.89, 1.888], [0.0, 0.0, 1.888], [-1.259, 4.451, 1.888], [0.0, 3.561, 1.888], [-1.259, 0.89, 1.888], [-5.036, 0.0, 1.888], [-6.294, 4.451, 1.888], [-5.036, 3.561, 1.888], [-6.294, 0.89, 1.888], [-1.259, 1.78, 3.147], [-2.518, 6.231, 3.147], [-1.259, 5.341, 3.147], [-2.518, 2.67, 3.147], [-6.294, 1.78, 3.147], [-7.553, 6.231, 3.147], [-6.294, 5.341, 3.147], [-7.553, 2.67, 3.147], [-3.777, 1.78, 3.147], [-5.036, 6.231, 3.147], [-3.777, 5.341, 3.147], [-5.036, 2.67, 3.147], [-7.553, 3.564, 4.383], [-7.555, 0.004, 4.382], [-6.288, 0.886, 4.394], [-6.286, 4.445, 4.393], [-1.267, 4.446, 4.399], [-1.266, 0.887, 4.399], [-2.523, 3.563, 4.414], [-2.522, 0.003, 4.415], [-5.032, 0.006, 4.423], [-5.028, 3.566, 4.423], [-3.776, 0.898, 4.429], [-3.773, 4.461, 4.43], [-7.554, 2.653, 5.606], [-7.552, 6.219, 5.609], [-1.254, 5.349, 5.645], [-6.302, 1.778, 5.652], [-6.303, 5.341, 5.647], [-1.257, 1.787, 5.647], [-2.51, 6.229, 5.702], [-2.511, 2.668, 5.7], [-5.041, 6.231, 5.7], [-5.04, 2.67, 5.7], [-3.772, 1.805, 5.722], [-3.772, 5.367, 5.722], [-0.015, 7.078, 6.836], [-0.014, 3.517, 6.832], [-6.338, 0.846, 6.869], [-6.337, 4.408, 6.865], [-1.226, 4.426, 6.88], [-1.226, 0.866, 6.882], [-2.504, 3.609, 6.909], [-2.503, 0.049, 6.91], [-3.758, 4.424, 6.951], [-3.758, 0.862, 6.952], [-5.043, 3.616, 6.989], [-5.043, 0.056, 6.99], [-0.239, 5.674, 8.227], [-0.239, 2.114, 8.226], [-5.105, 5.437, 8.574], [-5.105, 1.876, 8.575], [-2.297, 4.046, 9.031], [-2.297, 0.486, 9.032], [-6.984, 3.852, 9.773], [-6.984, 0.292, 9.773], [-3.475, 5.733, 10.882], [-3.475, 2.173, 10.883], [-0.656, 5.686, 11.296], [-0.656, 2.126, 11.296], [-5.373, 0.376, 11.819], [-5.373, 3.937, 11.819], [-2.516, 0.38, 12.18], [-2.516, 3.941, 12.18], [-6.538, 5.711, 13.535], [-6.538, 2.15, 13.535], [-3.684, 5.712, 13.912], [-3.684, 2.152, 13.912], [-0.87, 0.372, 14.423], [-0.87, 3.933, 14.423], [-5.57, 0.37, 14.8], [-5.57, 3.931, 14.8], [-2.039, 5.722, 16.155], [-2.039, 2.162, 16.155], [-6.735, 5.716, 16.516], [-6.735, 2.156, 16.516]]}}, {"contact_face": "(021)", "contact_strains_percent": [-2.5, -6.4], "area_angstrom2": 44.8, "formula": "C130Sc20Si16", "electron_barrier_eV": 4.24, "hole_barrier_eV": 1.06, "interface_energy_J_per_m2": 3.36, "k_mesh": [4, 4, 1], "largest_force_eV_per_angstrom": 0.339, "relaxation_settled": true, "thickest_mixed_layer_angstrom": 0.0, "contact_atoms": 36, "contact_atoms_over_3.6_angstrom_from_the_semiconductors": 24, "structure_from_the_learned_potential": {"lattice_angstrom": [[-5.035, 3.561, 0.0], [-2.518, -7.121, 0.0], [1.897, 2.416, 31.167]], "species": ["Sc", "Sc", "Sc", "Sc", "Si", "Si", "Si", "Si", "Sc", "Sc", "Sc", "Sc", "C", "C", "C", "C", "C", "C", "C", "C", "C", "C", "C", "C", "C", "C", "C", "C", "C", "C", "C", "C", "C", "C", "C", "C", "C", "C", "C", "C", "C", "C", "C", "C", "C", "C", "C", "C", "C", "C", "C", "C", "C", "C", "C", "C", "C", "C", "C", "C", "C", "C", "C", "C", "C", "C", "C", "C", "C", "C", "C", "C", "C", "C", "C", "C", "C", "C", "C", "C", "C", "C", "C", "C", "C", "C", "C", "C", "C", "C", "C", "C", "C", "C", "C", "C", "C", "C", "C", "C", "C", "C", "C", "C", "C", "C", "C", "C", "C", "C", "C", "C", "C", "C", "C", "C", "C", "C", "C", "C", "C", "C", "C", "C", "C", "C", "C", "C", "C", "C", "C", "C", "C", "C", "C", "C", "C", "C", "C", "C", "C", "C", "Sc", "Sc", "Sc", "Sc", "Si", "Si", "Si", "Si", "Sc", "Sc", "Sc", "Sc", "Si", "Si", "Si", "Si", "Sc", "Sc", "Sc", "Sc", "Si", "Si", "Si", "Si"], "cartesian_positions_angstrom": [[-2.404, -5.541, -13.259], [-1.139, -1.934, -13.246], [-4.236, -0.925, -13.096], [-5.531, -4.494, -13.085], [-3.406, -3.223, -11.963], [-2.115, 0.377, -11.881], [-6.273, -0.368, -11.457], [-5.002, 3.22, -11.304], [-5.316, -2.516, -10.121], [-4.301, 0.835, -10.086], [-2.311, -1.729, -9.873], [-3.223, -5.035, -9.806], [-3.785, -2.696, -8.235], [-1.209, -2.726, -8.214], [-2.541, 0.032, -8.222], [-2.506, -3.529, -8.223], [-5.043, -3.562, -8.2], [-6.343, -2.694, -8.184], [-5.008, 0.019, -8.129], [-1.276, 0.811, -8.123], [-3.767, 0.842, -8.056], [-2.542, -7.011, -8.028], [-2.522, -0.926, -6.948], [-1.246, -1.781, -6.945], [-2.524, -4.448, -6.952], [-5.039, -4.454, -6.945], [-3.782, -1.787, -6.946], [-5.033, -0.918, -6.945], [-5.031, 2.632, -6.941], [-6.299, -1.765, -6.931], [-3.787, -5.322, -6.917], [-3.772, 1.799, -6.905], [-3.778, -2.675, -5.68], [-1.251, -2.672, -5.676], [-2.515, -3.559, -5.674], [-2.515, -0.0, -5.676], [-5.034, -3.558, -5.673], [-6.296, -2.665, -5.667], [-5.034, -0.011, -5.666], [-1.255, 0.893, -5.66], [-3.776, 0.891, -5.654], [-2.516, -7.118, -5.659], [-3.769, -1.788, -4.413], [-1.256, -1.787, -4.412], [-6.293, -1.781, -4.403], [-2.512, -0.893, -4.414], [-5.028, -0.894, -4.408], [-3.773, -5.345, -4.405], [-3.774, 1.778, -4.402], [-2.516, -4.45, -4.408], [-5.032, -4.451, -4.412], [-5.036, 2.664, -4.406], [-2.518, 0.0, -3.147], [-3.777, -2.67, -3.147], [-5.036, -3.561, -3.147], [-3.777, 0.89, -3.147], [0.0, 0.0, -3.147], [-1.259, -2.67, -3.147], [-2.518, -3.561, -3.147], [-1.259, 0.89, -3.147], [-5.036, 0.0, -3.147], [-6.294, -2.67, -3.147], [-3.777, -5.341, -1.888], [-2.518, -0.89, -1.888], [-3.777, -1.78, -1.888], [-5.036, -4.451, -1.888], [-6.294, -1.78, -1.888], [-5.036, 2.67, -1.888], [-1.259, -1.78, -1.888], [-2.518, -4.451, -1.888], [-3.777, 1.78, -1.888], [-5.036, -0.89, -1.888], [-2.518, -3.561, -0.629], [-1.259, 0.89, -0.629], [-2.518, 0.0, -0.629], [-3.777, -2.67, -0.629], [-5.036, 0.0, -0.629], [-6.294, -2.67, -0.629], [0.0, 0.0, -0.629], [-1.259, -2.67, -0.629], [-5.036, -3.561, -0.629], [-3.777, 0.89, -0.629], [-1.259, -1.78, 0.629], [-2.518, -4.451, 0.629], [-3.777, -5.341, 0.629], [-2.518, -0.89, 0.629], [-3.777, 1.78, 0.629], [-5.036, -0.89, 0.629], [-6.294, -1.78, 0.629], [-5.036, 2.67, 0.629], [-3.777, -1.78, 0.629], [-5.036, -4.451, 0.629], [0.0, 0.0, 1.888], [-1.259, -2.67, 1.888], [-2.518, -3.561, 1.888], [-1.259, 0.89, 1.888], [-5.036, -3.561, 1.888], [-3.777, 0.89, 1.888], [-5.036, 0.0, 1.888], [-6.294, -2.67, 1.888], [-2.518, 0.0, 1.888], [-3.777, -2.67, 1.888], [-6.294, -1.78, 3.147], [-5.036, 2.67, 3.147], [-1.259, -1.78, 3.147], [-2.518, -4.451, 3.147], [-3.777, -1.78, 3.147], [-5.036, -4.451, 3.147], [-3.777, 1.78, 3.147], [-5.036, -0.89, 3.147], [-3.777, -5.341, 3.147], [-2.518, -0.89, 3.147], [-5.031, -3.558, 4.399], [-2.52, -0.01, 4.413], [-7.552, -3.566, 4.408], [-1.26, 0.876, 4.397], [-1.254, -2.679, 4.411], [-3.774, -2.659, 4.408], [-5.024, -0.002, 4.419], [-2.521, -3.555, 4.412], [-3.773, 0.891, 4.419], [-6.296, -2.672, 4.41], [-5.024, -4.462, 5.65], [-5.018, 2.64, 5.658], [-2.501, -0.917, 5.669], [-5.027, -0.885, 5.684], [-6.284, -1.748, 5.682], [-3.765, -5.307, 5.678], [-2.52, -4.441, 5.681], [-3.777, -1.748, 5.682], [-1.243, -1.794, 5.686], [-3.756, 1.785, 5.69], [-1.228, 0.771, 6.761], [-5.04, -3.516, 6.802], [-2.494, -7.051, 6.862], [-3.795, -2.689, 6.869], [-2.466, 0.016, 6.912], [-6.27, -2.711, 6.948], [-3.758, 0.889, 6.942], [-1.263, -2.71, 6.956], [-2.561, -3.511, 6.958], [-5.018, 0.028, 6.964], [-0.491, -1.249, 8.543], [-6.476, -0.985, 8.596], [-4.453, -3.553, 8.816], [-3.462, -0.211, 8.85], [-3.765, -5.944, 10.032], [-2.49, -2.353, 10.189], [-6.648, -3.092, 10.61], [-5.359, 0.499, 10.691], [-3.239, 1.775, 11.814], [-4.529, -1.793, 11.834], [-2.594, -4.346, 11.976], [-1.327, -0.739, 11.988], [-6.768, -3.037, 13.103], [-5.524, 0.537, 13.129], [-4.598, -3.745, 13.727], [-3.348, -0.178, 13.731], [-3.752, -6.008, 14.879], [-2.501, -2.449, 14.886], [-5.637, -1.416, 15.019], [-4.371, 2.147, 15.012], [-4.79, -3.68, 16.171], [-3.52, -0.124, 16.166], [-2.617, -4.388, 16.792], [-1.346, -0.84, 16.767]]}, "structure_relaxed_in_r2scan": {"lattice_angstrom": [[-5.035, 3.561, 0.0], [-2.518, -7.121, 0.0], [2.34, 1.801, 31.249]], "species": ["Sc", "Sc", "Sc", "Sc", "Si", "Si", "Si", "Si", "Sc", "Sc", "Sc", "Sc", "C", "C", "C", "C", "C", "C", "C", "C", "C", "C", "C", "C", "C", "C", "C", "C", "C", "C", "C", "C", "C", "C", "C", "C", "C", "C", "C", "C", "C", "C", "C", "C", "C", "C", "C", "C", "C", "C", "C", "C", "C", "C", "C", "C", "C", "C", "C", "C", "C", "C", "C", "C", "C", "C", "C", "C", "C", "C", "C", "C", "C", "C", "C", "C", "C", "C", "C", "C", "C", "C", "C", "C", "C", "C", "C", "C", "C", "C", "C", "C", "C", "C", "C", "C", "C", "C", "C", "C", "C", "C", "C", "C", "C", "C", "C", "C", "C", "C", "C", "C", "C", "C", "C", "C", "C", "C", "C", "C", "C", "C", "C", "C", "C", "C", "C", "C", "C", "C", "C", "C", "C", "C", "C", "C", "C", "C", "C", "C", "C", "C", "Sc", "Sc", "Sc", "Sc", "Si", "Si", "Si", "Si", "Sc", "Sc", "Sc", "Sc", "Si", "Si", "Si", "Si", "Sc", "Sc", "Sc", "Sc", "Si", "Si", "Si", "Si"], "cartesian_positions_angstrom": [[-2.668, -5.208, -13.227], [-1.378, -1.586, -13.231], [-4.453, -0.593, -13.113], [-5.734, -4.172, -13.064], [-3.638, -2.889, -11.938], [-2.334, 0.67, -11.83], [-6.498, -0.015, -11.444], [-5.2, 3.566, -11.23], [-5.485, -1.952, -9.879], [-4.468, 1.188, -10.058], [-2.363, -1.541, -9.759], [-3.687, -4.735, -9.748], [-3.804, -2.709, -8.218], [-1.222, -2.701, -8.186], [-2.536, 0.085, -8.147], [-2.508, -3.534, -8.207], [-5.077, -3.552, -8.177], [-6.352, -2.737, -8.111], [-5.025, 0.001, -8.19], [-1.268, 0.834, -8.11], [-3.774, 0.85, -8.063], [-2.555, -7.033, -8.013], [-2.527, -0.929, -6.944], [-1.26, -1.794, -6.934], [-2.521, -4.438, -6.93], [-5.05, -4.453, -6.927], [-3.787, -1.785, -6.948], [-5.037, -0.912, -6.952], [-5.048, 2.627, -6.929], [-6.309, -1.762, -6.923], [-3.784, -5.307, -6.914], [-3.785, 1.785, -6.911], [-3.779, -2.672, -5.672], [-1.258, -2.68, -5.665], [-2.519, -3.55, -5.664], [-2.528, -0.002, -5.677], [-5.041, -3.55, -5.665], [-6.302, -2.665, -5.658], [-5.04, -0.009, -5.674], [-1.268, 0.891, -5.661], [-3.784, 0.885, -5.651], [-2.53, -7.108, -5.655], [-3.781, -1.779, -4.41], [-1.265, -1.782, -4.408], [-6.298, -1.775, -4.402], [-2.523, -0.893, -4.411], [-5.036, -0.891, -4.408], [-3.783, -5.337, -4.403], [-3.781, 1.779, -4.401], [-2.522, -4.45, -4.407], [-5.042, -4.448, -4.404], [-5.042, 2.666, -4.405], [-2.518, 0.0, -3.147], [-3.777, -2.67, -3.147], [-5.036, -3.561, -3.147], [-3.777, 0.89, -3.147], [0.0, 0.0, -3.147], [-1.259, -2.67, -3.147], [-2.518, -3.561, -3.147], [-1.259, 0.89, -3.147], [-5.036, 0.0, -3.147], [-6.294, -2.67, -3.147], [-3.777, -5.341, -1.888], [-2.518, -0.89, -1.888], [-3.777, -1.78, -1.888], [-5.036, -4.451, -1.888], [-6.294, -1.78, -1.888], [-5.036, 2.67, -1.888], [-1.259, -1.78, -1.888], [-2.518, -4.451, -1.888], [-3.777, 1.78, -1.888], [-5.036, -0.89, -1.888], [-2.518, -3.561, -0.629], [-1.259, 0.89, -0.629], [-2.518, 0.0, -0.629], [-3.777, -2.67, -0.629], [-5.036, 0.0, -0.629], [-6.294, -2.67, -0.629], [0.0, 0.0, -0.629], [-1.259, -2.67, -0.629], [-5.036, -3.561, -0.629], [-3.777, 0.89, -0.629], [-1.259, -1.78, 0.629], [-2.518, -4.451, 0.629], [-3.777, -5.341, 0.629], [-2.518, -0.89, 0.629], [-3.777, 1.78, 0.629], [-5.036, -0.89, 0.629], [-6.294, -1.78, 0.629], [-5.036, 2.67, 0.629], [-3.777, -1.78, 0.629], [-5.036, -4.451, 0.629], [0.0, 0.0, 1.888], [-1.259, -2.67, 1.888], [-2.518, -3.561, 1.888], [-1.259, 0.89, 1.888], [-5.036, -3.561, 1.888], [-3.777, 0.89, 1.888], [-5.036, 0.0, 1.888], [-6.294, -2.67, 1.888], [-2.518, 0.0, 1.888], [-3.777, -2.67, 1.888], [-6.294, -1.78, 3.147], [-5.036, 2.67, 3.147], [-1.259, -1.78, 3.147], [-2.518, -4.451, 3.147], [-3.777, -1.78, 3.147], [-5.036, -4.451, 3.147], [-3.777, 1.78, 3.147], [-5.036, -0.89, 3.147], [-3.777, -5.341, 3.147], [-2.518, -0.89, 3.147], [-5.04, -3.562, 4.395], [-2.517, -0.007, 4.402], [-7.558, -3.564, 4.406], [-1.258, 0.878, 4.398], [-1.262, -2.68, 4.408], [-3.78, -2.67, 4.414], [-5.034, 0.004, 4.413], [-2.52, -3.557, 4.407], [-3.774, 0.884, 4.408], [-6.295, -2.673, 4.414], [-5.033, -4.46, 5.657], [-5.043, 2.628, 5.656], [-2.512, -0.91, 5.662], [-5.037, -0.887, 5.689], [-6.292, -1.749, 5.684], [-3.77, -5.3, 5.67], [-2.524, -4.443, 5.677], [-3.784, -1.759, 5.692], [-1.271, -1.797, 5.677], [-3.771, 1.783, 5.674], [-1.238, 0.784, 6.743], [-5.049, -3.523, 6.804], [-2.518, -7.074, 6.853], [-3.799, -2.671, 6.93], [-2.483, 0.055, 6.855], [-6.286, -2.758, 6.895], [-3.755, 0.881, 6.925], [-1.285, -2.702, 6.952], [-2.569, -3.534, 6.928], [-5.026, 0.035, 6.963], [-0.125, -1.489, 8.492], [-6.478, -1.124, 8.505], [-4.381, -3.834, 8.805], [-3.358, -0.696, 8.635], [-3.648, -6.218, 9.974], [-2.346, -2.641, 10.185], [-6.514, -3.324, 10.576], [-5.208, 0.233, 10.687], [-3.111, 1.519, 11.811], [-4.392, -2.063, 11.859], [-2.433, -4.629, 11.975], [-1.145, -1.008, 11.97], [-6.613, -3.311, 13.161], [-5.362, 0.254, 13.17], [-4.424, -4.019, 13.729], [-3.164, -0.438, 13.737], [-3.604, -6.264, 14.939], [-2.353, -2.716, 14.94], [-5.42, -1.711, 15.054], [-4.154, 1.862, 15.054], [-4.6, -3.956, 16.266], [-3.342, -0.416, 16.257], [-2.411, -4.664, 16.83], [-1.144, -1.108, 16.823]]}}], "notes_on_the_results": {"notes": ["the search could add or remove atoms at the chemical potentials given, as if from a reservoir, and the interface energy includes what that gained; had the two crystals been their only source, with pure elements left over, the same cells would give 3.84 J/m², or less if those elements reacted in turn"]}, "run_times": ["structure search with the learned potential PET-MAD, 8 runs (124 to 228 atoms): 783 to 1,333 s each on 16 vCPUs (AMD EPYC, Intel Xeon).", "r²SCAN relaxation in our DFT code, 3 runs (124 to 184 atoms): 159 to 256 s each on 16 vCPUs (AMD EPYC, Intel Xeon).", "r²SCAN single point in our DFT code (124 atoms): 227 s on 16 vCPUs (AMD EPYC).", "r²SCAN single point in our DFT code, 2 runs (166 to 184 atoms): 73 to 198 s each on 16 vCPUs (Intel Xeon)."]}